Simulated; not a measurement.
{"formula": "AgMnBrCl6", "space_group": "C2", "property": "magnetic ground state among collinear orders", "method": {"name": "r²SCAN+U+rVV10 (U = 1.7 eV on Mn)", "program": "dft", "known_error": "On oxides and halides with a U in our tests, it told rightly whether a magnet has a net moment or is an antiferromagnet in 158 of 184, missed measured ordered moments by 0.3 μB on average, and gave an order to 10 of 11 that really have none. Its competing phases and elements may have used any of our builds. Put on one zero, their energies agreed within 0.13 meV per atom in nine of ten, but about one magnetic run in fifty ended in another state."}, "notes": ["The moments are spins alone, and a site's is that within a sphere whose radius is about 0.4 of its atom's shortest bond.", "A label such as Cl1 counts that element's sites, in the structure's order."], "caution": "Some of these results are doubtful; see the notes after them.", "structure": {"cell": {"a": 6.578, "b": 10.619, "c": 7.425, "beta": 90.67}, "sites": [["Ag", "2a", 0, 0, 0], ["Mn", "2a", 0, 0.3269, 0], ["Br", "2b", 0, 0.4907, 0.5], ["Cl", "4c", 0.1283, 0.1652, 0.7999], ["Cl", "4c", 0.1307, 0.4983, 0.8013], ["Cl", "4c", 0.198, 0.8328, 0.8425]], "relaxed_in": "r²SCAN+U+rVV10 (U = 1.7 eV on Mn)", "starting_structure": "a calculated one from the Alexandria database"}, "values": {"magnetic_order": "antiferromagnetic", "kind_of_order_is_decided_in_this_method": true, "net_moment_μB_per_formula_unit": 0.0, "site_moments_μB": {"Ag": [0.37, -0.37], "Mn": [3.81, -3.81], "Cl1": [0.15, -0.15], "Cl3": [0.16, -0.16]}, "list_of_orders": [{"order": "the ground state's order (spins opposed in all of the Mn–Mn pairs at 6.25 Å and all at 7.43 Å)", "energy_meV_per_magnetic_atom": -5.1}, {"order": "spins opposed in all of the Mn–Mn pairs at 6.25 Å and none at 7.43 Å", "energy_meV_per_magnetic_atom": -5.1}, {"order": "parallel spins on Mn with Ag opposed", "energy_meV_per_magnetic_atom": 0}, {"order": "spins opposed in none of the Mn–Mn pairs at 6.25 Å and all at 7.43 Å", "energy_meV_per_magnetic_atom": 1.4}]}, "ground_state": {"method": "r²SCAN+U+rVV10", "program": "dft", "energy_above_hull_meV_per_atom": 61}, "notes_on_the_results": {"notes": ["By their coarse meshes of k-points, the list's energies can be several meV off.", "Spins are opposed in all of the Mn–Mn pairs at 6.25 Å and in none at 6.58 Å.", "This is the lowest state found from 18 collinear starts. The list's distances and energies, per Mn, are from rougher runs with fewer k-points, on the structure relaxed from parallel spins. With the full k-points, and relaxed only where that promised a gain, this state lies 5.1 meV per Mn below the state whose large Mn spins are parallel. Relaxing this order promised next to no gain, so its structure is the one to which the parallel start relaxed. The list leaves out further states, from +8.6 up.", "The electrons with a U may settle in several states, and this is the lowest that a search found in this cell.", "The crystal has moments on Ag, which has no U, and in our tests on such compounds so narrow a gap in r²SCAN+U+rVV10 was typically a seventh of HSE06's."]}}